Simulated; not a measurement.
{"formula": "Hf2MnPt", "space_group": "P4/mmm", "property": "Bader charges", "method": {"name": "r²SCAN, with Bader's analysis of the density", "program": "our DFT code", "known_error": "In our tests on over 100 crystals, our DFT code's and VASP's mean charges of an element differed by 0.01 e in the median, and by about 0.3 e at most, in perchlorates, where our DFT code's match a calculation with all the electrons."}, "notes": ["A Bader charge is not an oxidation state: in a salt it's usually smaller, and in an alloy it also counts how the atoms share the space.", "Our own script averages the atoms' charges, and gives any maximum of the density on a bond between two like atoms of a non-metal or metalloid to those atoms.", "Electrons between the atoms, as in an electride, count as an atom's unless the density has a maximum there.", "The values leave out spin–orbit coupling.", "The remaining notes are on the crystal's structure and ground state.", "r²SCAN can give a metal moments that are too large, or that the real one lacks, and can choose the wrong order."], "structure": {"cell": {"a": 4.651, "c": 3.289}, "sites": [["Hf", "2e", 0, 0.5, 0.5], ["Mn", "1a", 0, 0, 0], ["Pt", "1c", 0.5, 0.5, 0]], "relaxed_in": "r²SCAN", "starting_structure": "a calculated one from the Alexandria database"}, "values": {"mean_charges_e": {"Hf": 1.38, "Mn": -0.65, "Pt": -2.1}, "mean_basin_volumes_Å3": {"Hf": 14.6, "Mn": 17.2, "Pt": 24.6}}, "ground_state": {"method": "r²SCAN", "program": "our DFT code", "energy_above_hull_meV_per_atom": 155, "magnetic_order": "ferromagnetic"}, "run_times": {"this_property": ["Our DFT code, r²SCAN single point with Bader charges (4 atoms, 2,744 k-points, spin-polarised): 3.1 min on 4 vCPUs (Intel Xeon)."]}}